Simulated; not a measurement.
{"formula": "Y5Rh4Cu", "space_group": "P4/mmm", "property": "relaxed structure and formation energy", "method": {"name": "r²SCAN", "program": "dft", "known_error": "On alloys and other crystals with few anions or none in our tests, it missed measured formation enthalpies by 0.05 eV per atom and volumes by 1.5% on average. Its competing phases and elements may have used any of our builds. Put on one zero, their energies agreed within 0.13 meV per atom in nine of ten, but about one magnetic run in fifty ended in another state."}, "notes": ["A learned potential took the relaxation's first steps, and DFT finished it. No distortion of lower symmetry was looked for, except any that an order of spins or orbitals brings, so the crystal may be unstable against one.", "The hull is built from a list of measured and predicted phases of these elements, in the same method. Most of those were relaxed by a learned potential and then loosely by DFT, which in a few left the potential's cell as it was.", "In our tests the cohesive energies of 22 transition metals missed by 0.4 eV per atom on average, and a compound carries its elements' errors in proportion.", "The states at the Fermi level are averaged over about 0.1 eV.", "A label such as Y1 counts that element's sites, in the structure's order.", "The formation energy is relative to hcp Y (ferromagnetic in r²SCAN, unlike the real metal; the moments lower that metal by about 40 meV per Y atom), fcc Rh and fcc Cu.", "Our list of phases has no other structure of this formula, so none was compared."], "values": {"formation_energy_eV_per_atom": -0.745, "energy_above_hull_meV_per_atom": 12, "cohesive_energy_eV_per_atom": 5.37, "band_gap_eV": 0.0, "states_at_fermi_level_per_eV_per_atom": 0.49, "unenhanced_sommerfeld_coefficient_mJ_per_K2_per_mol_of_atoms": 1.16, "density_g_per_cm3": 7.58, "volume_Å3_per_atom": 20.14, "magnetic_order": "none", "dimensions_of_bonding": 3, "is_polar": false, "nearest_neighbours_Å": {"Y–Rh": 2.95, "Y–Cu": 3.01}, "neighbours": {"Y1": "8 Rh at 2.96 Å and 6 Y (4 at 3.40 and 2 at 3.45 Å)", "Y2": "8 Rh (4 at 2.96 and 4 at 2.97 Å) and 6 Y (4 at 3.40, 1 at 3.44 and 1 at 3.45 Å)", "Y3": "4 Rh at 2.95 Å, 4 Cu at 3.01 Å and 6 Y (4 at 3.40, 1 at 3.44 and 1 at 3.62 Å)", "Rh1": "8 Y at 2.96 Å and 6 Rh (4 at 3.40, 1 at 3.45 and 1 at 3.46 Å)", "Rh2": "8 Y (4 at 2.95 and 4 at 2.97 Å), 5 Rh (4 at 3.40 and 1 at 3.46 Å) and 1 Cu at 3.51 Å", "Cu": "8 Y at 3.01 Å, 4 Cu at 3.40 Å and 2 Rh at 3.51 Å"}, "lowest_mixture_of_other_formulas": [{"formula": "YRh", "space_group": "Pm-3m", "share_of_atoms": 0.6, "formation_energy_eV_per_atom": -0.874, "structure_is_from": "the Materials Project"}, {"formula": "Y2RhCu", "space_group": "P2_1/m", "share_of_atoms": 0.4, "formation_energy_eV_per_atom": -0.583, "structure_is_from": "OQMD"}], "energy_above_that_mixture_meV_per_atom": 12}, "structure": {"cell": {"a": 3.402, "c": 17.402}, "sites": [["Y", "1a", 0, 0, 0], ["Y", "2g", 0, 0, 0.1984], ["Y", "2g", 0, 0, 0.3961], ["Rh", "2h", 0.5, 0.5, 0.0992], ["Rh", "2h", 0.5, 0.5, 0.2982], ["Cu", "1d", 0.5, 0.5, 0.5]], "relaxed_in": "r²SCAN", "before_relaxation": {"source": "a calculated one from the Alexandria database", "space_group": "P4/mmm", "cell": {"a": 3.439, "c": 17.4}, "sites": [["Y", "1a", 0, 0, 0], ["Y", "2g", 0, 0, 0.1991], ["Y", "2g", 0, 0, 0.3967], ["Rh", "2h", 0.5, 0.5, 0.0995], ["Rh", "2h", 0.5, 0.5, 0.299], ["Cu", "1d", 0.5, 0.5, 0.5]]}}, "notes_on_the_results": {"notes": ["The relaxed crystal is itself among the listed phases, one from Alexandria.", "No lower state came from starting with parallel or opposed spins."]}, "run_times": {"relaxation_and_ground_state": ["The learned potential PET-MAD, first guess at the structure, which DFT may not use (10 atoms): 16 s on 4 vCPUs (AMD EPYC).", "r²SCAN single point, 11 runs: from 9 s (10 atoms, 200 k-points, light settings) to 45 s (10 atoms, 162 k-points, spin-polarised, light settings) on 4 vCPUs (AMD EPYC), summing to 4.3 min.", "r²SCAN single point (20 atoms, 100 k-points, spin-polarised, light settings): 16 s on 16 vCPUs (AMD EPYC).", "r²SCAN relaxation, 2 runs (10 atoms, 4 steps): 11 s (256 k-points) and 11 s (400 k-points) on 16 vCPUs (AMD EPYC).", "r²SCAN single point with band energies (10 atoms, 256 k-points, bands at 126 k-points): 11 s on 16 vCPUs (AMD EPYC).", "Together these used 31 vCPU-minutes."]}}